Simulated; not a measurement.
{"formula": "Hf2V4Zn3C3", "space_group": "C2/c", "property": "plasma frequency and Fermi velocity", "method": {"name": "r²SCAN", "program": "The DFT code and BoltzTraP2 26.3.1", "known_error": "In our tests on 28 metals, its plasma frequencies missed the measured ones by 13% in the median and were mostly too high, most of all in the magnets Fe and FeSn, at 1.7 and 2.6 times the measured."}, "notes": ["BoltzTraP2 interpolated the bands from 1469 irreducible k-points. The sums over the Fermi surface are at 300 K, without spin–orbit coupling. The plasma frequency is Drude's, unscreened. All electrons are taken to have one mean free path λ, which isn't calculated. Correlations that make electrons heavier are left out.", "These are the figures of the magnetic order that is given, and can change much with that order."], "caution": "The crystal's structure or ground state is in some doubt; see the notes after the results.", "structure": {"cell": {"a": 9.023, "b": 5.202, "c": 13.388, "beta": 103.2}, "sites": [["Hf", "8f", 0.0418, 0.0802, 0.8876], ["V", "8f", 0.1096, 0.4076, 0.0772], ["V", "8f", 0.2282, 0.4211, 0.4228], ["Zn", "4e", 0, 0.4336, 0.25], ["Zn", "8f", 0.2425, 0.1577, 0.2519], ["C", "4c", 0.25, 0.25, 0], ["C", "8f", 0.0851, 0.2553, 0.4999]], "relaxed_in": "r²SCAN", "starting_structure": "a calculated one from the Open Quantum Materials Database"}, "values": {"plasma_frequency_eV": 1.91, "rms_fermi_velocity_1e5_m_per_s": 2.07, "resistivity_times_mean_free_path_1e-16_ohm_m2": 30.3, "lowest_plasma_frequency_eV": 1.79, "highest_plasma_frequency_eV": 2.09, "resistivity_times_mean_free_path_along_best_axis_1e-16_ohm_m2": 25.5, "resistivity_times_mean_free_path_along_worst_axis_1e-16_ohm_m2": 35.1, "spin_polarisation_of_current_percent": -12}, "ground_state": {"method": "r²SCAN", "program": "dft", "energy_above_hull_meV_per_atom": 0, "magnetic_order": "ferromagnetic", "kind_of_order_is_decided_in_this_method": false}, "notes_on_the_results": {"notes": ["The plasma frequency is 2.09 eV at 2° from [10−1], 1.84 at 21° from [101] and 1.79 along b, with a root mean square of 1.91.", "The resistivity times λ is 25.5 × 10⁻¹⁶ Ω m² at 5° from [10−1], 31.8 at 24° from the normal to the bc plane and 35.1 along b, with a harmonic mean of 30.3.", "The mean plasma frequency is 1.26 eV for the majority spin and 1.43 eV for the minority spin, which add in squares. In these sums the two spins have 0.19 and 0.22 states per eV and atom, with root-mean-square velocities of 2.00 and 2.12 × 10⁵ m/s. With one relaxation time, the current's spin polarisation is 12%, in favour of the minority spin.", "The remaining notes are on the crystal's structure and ground state.", "The magnetic order is undecided, since the lowest states are too close to rank with confidence. DFT often gives a metal weak moments that the real one lacks, so this one's may not be real."]}, "run_times": {"this_property": ["r²SCAN single point with band energies, 10 runs (24 atoms, 300 k-points, spin-polarised): from 1.9 min to 5.2 min (both of those: bands at 320 k-points) on 16 vCPUs, summing to 37 min.", "BoltzTraP2, band interpolation and Boltzmann transport, 4 runs (24 atoms): from 5 s (21 bands, 524 irreducible k-points) to 12 s (21 bands, 1,469 irreducible k-points) on 4 vCPUs (AMD EPYC), summing to 29 s.", "Together these used 9.8 vCPU-hours."]}}